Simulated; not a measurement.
{"formula": "Ca2PdPt3Ge4", "space_group": "P-4m2", "property": "surface energy and work function", "of": {"face": "(0 0 1)", "terminations": ["Ge, with PdPt at 1.30 Å beneath it as cut", "Ca, with Pt at 1.21 Å beneath it as cut"]}, "method": {"name": "r²SCAN on a slab", "program": "dft", "known_error": "In our r²SCAN tests, work functions were 0.2 eV too low on average and up to 0.7 (37 faces of 16 crystals), and five elements' mean surface energies within 21% of measurement; compounds' are untested."}, "notes": ["The surface stress is rough: in our test on one face of a metal, it went from 0.8 to 1.9 N/m with the mesh and the thickness.", "The cut breaks 21.5 Ca–Ge (3.30 Å), 10.8 Ca–Pd (3.34 Å), 10.8 Ca–Pt (3.34 Å) and 5.4 Pt–Ge (2.46 Å) bonds per nm², for the two new faces together.", "The slab's two sides differ, so its energy and stress are their means, and any pair of numbers is in the order of the terminations.", "The slab is bare and stoichiometric. A learned potential (PET-OMat) chose its cut and starting positions, from which r²SCAN relaxed it, with its middle held. A reconstruction may have been missed, and no other thickness was tried.", "The values leave out spin–orbit coupling."], "structure": {"cell": {"a": 4.313, "c": 10.093}, "sites": [["Ca", "2g", 0, 0.5, 0.2527], ["Pd", "1a", 0, 0, 0], ["Pt", "1b", 0.5, 0.5, 0], ["Pt", "2g", 0, 0.5, 0.6271], ["Ge", "1c", 0.5, 0.5, 0.5], ["Ge", "1d", 0, 0, 0.5], ["Ge", "2g", 0, 0.5, 0.8712]], "relaxed_in": "r²SCAN", "starting_structure": "a calculated one from the Alexandria database", "slab": {"atoms": 20, "thickness_A": 20.2, "surface_cell": {"a": 4.31, "b": 4.31, "gamma": 90.0}}}, "values": {"mean_surface_energy_J_per_m2": 1.12, "work_function_eV": [4.54, 2.24], "mean_tensile_surface_stress_averaged_over_directions_N_per_m": -0.4, "outer_atoms_move_out_from_slab_middle_A": [{"Ge": -0.12}, {"Ca": -0.28}]}, "ground_state": {"method": "r²SCAN", "program": "dft", "energy_above_hull_meV_per_atom": 0, "magnetic_order": "none"}, "run_times": {"this_property": ["The learned potential PET-OMat, first guess at the structure, which DFT may not use (10 atoms): 9 s on 4 vCPUs (AMD EPYC).", "The learned potential PET-OMat, screening and relaxations of candidate slabs, 3 runs (at most 112 atoms): from 35 s (1 face) to 4.4 min (13 faces) on 16 vCPUs (AMD EPYC), summing to 6.0 min.", "r²SCAN relaxation in a fixed cell, 3 runs (cell with vacuum): from 29 s (20 atoms, 81 k-points, 4 steps) to 3.0 min (40 atoms, 24 k-points, 8 steps) on 16 vCPUs, summing to 5.9 min.", "r²SCAN single point, 6 runs: from 25 s (10 atoms, 1,183 k-points) to 2.7 min (30 atoms, 78 k-points, cell with vacuum) on 16 vCPUs, summing to 8.6 min.", "Together these used 5.5 vCPU-hours.", "These runs were for 3 cuts of its faces together."]}}